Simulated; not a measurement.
{"formula": "CdS", "space_group": "P6_3mc", "property": "dielectric response", "method": {"name": "r²SCAN perturbation theory for the field, and r²SCAN+rVV10 finite displacements for the vibrations, at 0 K", "program": "dft", "known_error": "In our tests against measurements, in r²SCAN, electronic permittivities of main-group and closed-shell compounds were typically 4% too high (65 crystals), and static ones under 20 were 4% off (85, mostly measured at room temperature)."}, "notes": ["The indices and the reflectance, at normal incidence, hold well below the gap and above the vibrations, and the polarisability is by Clausius and Mossotti's relation. A single permittivity is a mean over directions, and the single index and the reflectance follow from the mean electronic permittivity. The principal indices are listed lowest first, and the birefringence is their spread.", "Tensors have x along a and y in the plane of a and b, and a Born tensor is that of the atom at its site's listed position, with a row for each direction of the field.", "The listed frequencies are harmonic, at Γ and transverse, with each degenerate set given once. Stability away from Γ wasn't calculated.", "The static permittivity is for a cell that keeps its shape, so it leaves out any part from a piezoelectric strain.", "The remaining notes are on the crystal's structure and ground state.", "The gap in r²SCAN+rVV10 is typically 20 to 30% too narrow, by our tests."], "structure": {"cell": {"a": 4.146, "c": 6.731}, "sites": [["Cd", "2b", "1/3", "2/3", 0], ["S", "2b", "1/3", "2/3", 0.3773]], "relaxed_in": "r²SCAN+rVV10", "starting_structure": "a measured one from the Crystallography Open Database"}, "values": {"static_permittivity": 8.72, "electronic_permittivity": 5.39, "ionic_permittivity": 3.33, "refractive_index": 2.32, "principal_refractive_indices": [2.317, 2.317, 2.331], "birefringence": 0.014, "reflectance_below_the_gap": 0.158, "electronic_polarisability_Å3_per_formula_unit": 7.1, "static_permittivity_tensor": [[8.53, 0, 0], [0, 8.53, 0], [0, 0, 9.09]], "electronic_permittivity_tensor": [[5.37, 0, 0], [0, 5.37, 0], [0, 0, 5.43]], "born_charges_e": [{"site": "Cd", "mean": 2.16, "tensor": [[2.13, 0, 0], [0, 2.13, 0], [0, 0, 2.21]]}, {"site": "S", "mean": -2.16, "tensor": [[-2.13, 0, 0], [0, -2.13, 0], [0, 0, -2.21]]}], "infrared_active_frequencies_cm-1": [229, 238], "permittivity_that_each_adds": [1.22, 2.11], "other_optical_frequencies_cm-1": [40, 134, 252, 300], "highest_polar_longitudinal_frequency_cm-1": 300}, "measured": ["The measured static permittivity is 8.73, along c (quoted by Planelles et al., arXiv:1611.00973, 2016).", "The measured static permittivity is 8.28, in the basal plane (quoted by Planelles et al., arXiv:1611.00973, 2016).", "The measured electronic permittivity is 5.25 (quoted by Riemelmoser et al., Nature Communications, 2026).", "The measured refractive index is 2.321, for light of 1,400 nm polarised along c, at room temperature (quoted by Durvasula and Murarka, GACIAC HB-84-01, 1984).", "The measured refractive index is 2.304, for light of 1,400 nm polarised in the basal plane, at room temperature (quoted by Durvasula and Murarka, GACIAC HB-84-01, 1984).", "A static permittivity can change greatly with temperature where a phonon is soft.", "An index that is measured with visible or near-infrared light lies above its long-wavelength limit, and the more so the nearer the light is to the gap.", "Measured: electronic permittivity 5.3 (hexagonal, 298 K).", "Measured: electronic permittivity 5.32 (wurtzite, 298 K).", "Measured on CdS (F-43m): highest zone-centre phonon 246 cm⁻¹ (film, 4.1 nm, 100 K, in situ resonant Raman).", "Measured: refractive index 2.506 (wurtzite, at 589 nm, 293 K).", "Measured: refractive index 2.506 (greenockite, at 589 nm).", "Measured: refractive index 2.34 (single crystal, typical approximate value).", "Measured: size of the birefringence 0.018 (single crystal, at 650 nm).", "Measured: size of the birefringence 0.017 (single crystal, at 1400 nm).", "Measured: size of the birefringence 0.03 (single crystal).", "Measured: static permittivity 9.53 (single crystal, SAW substrate).", "Measured: static permittivity 8.7 (300 K).", "Measured: static permittivity 8.9 (hexagonal, single crystal).", "Measured: zone-centre LO phonon 305 cm⁻¹ (bulk value, Raman).", "Measured: zone-centre LO phonon 38 meV (approximate value).", "Measured: zone-centre LO phonon 304 cm⁻¹ (wurtzite, A1)."], "ground_state": {"method": "r²SCAN+rVV10", "program": "dft", "energy_above_hull_meV_per_atom": 0, "magnetic_order": "none"}, "notes_on_the_results": {"notes": ["Of the 3.33 that the ions add to the mean permittivity, 2.11 comes from the vibration at 238 cm⁻¹ (kinetic energy 78% S and 22% Cd) and 1.22 from that at 229 cm⁻¹ (78% S and 22% Cd). The polar vibrations' mean frequency, weighted by what each adds and taken over inverse squares, is 234 cm⁻¹.", "The lowest optical vibration's kinetic energy is 83% Cd and 17% S, and the highest one's 97% S."]}, "run_times": {"this_property": ["r²SCAN+rVV10 finite-difference Γ-point phonons with their ground state (4 atoms, 196 k-points): 87 s on 4 vCPUs (Intel Xeon).", "r²SCAN DFPT permittivity and Born charges with their ground state (4 atoms, 196 k-points, 600-point k-mesh for the field's response in a reduced basis): 86 s on 4 vCPUs (Intel Xeon).", "Together these used 12 vCPU-minutes."]}}